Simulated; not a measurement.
{"material": "amorphous SiO₂/largely crystalline HfO₂ with an oxide layer of 50% La and 50% W, at 10.9×10¹⁴ cations/cm²", "family": "thinner and thicker dipole layers between amorphous silica and largely crystalline hafnia", "design": {"dopant": "W", "codopant": "La", "share": 50, "cations": 12}, "added_cations_1e14_per_cm2": {"La": 5.44, "W": 5.44}, "method": "Learned potentials made this structure. NEP89 quenched the two films, and PET-MAD relaxed them, and then, with every mass set to 25 u, melted the middle of the stack at 5000 K, held it at 3200 K for 4.5 ps, cooled it to 1400 K in 9 ps and then to 100 K, and relaxed it. r²SCAN at 500 eV (PAW, Γ point, dipole correction) then relaxed it for up to 12 steps, towards 0.12 eV/Å. Atoms tagged 0 stayed where the potentials put them, and those tagged 2 moved as one body. The undoped stacks' and crystalline oxides' values were calculated beforehand in the DFT code, with the same PAW files. A threshold shift is the vacuum step of a blank, which is the same stack with a layer of HfO₂, less this stack's. The blank's layer has as many cations as this one. What HSE06 adds to the blank is taken from a blank with eight. No cell was tested for whether bonds still join the silica to the hafnia.", "check_against_measurements": "At this dose the method failed its check. With La, Al and Y, mean shifts from the blank were 0.37 V off, where predicting no shift gives 0.29, though the three came out in the measured order. From the stack with no layer, which wasn't the check's zero, they were 0.20 V off. The measured values were interpolated or scaled from other doses, and the other elements and quantities are unchecked at this one. Measured with La alone, in other stacks: −55 mV for each 10¹⁴/cm² (Suarez-Segovia et al., IEEE Electron Device Letters), and −0.35 V from a cap of unknown dose (Sato et al., VLSI Symposium 2008). No measured shift was compared for W.", "limits": "There is no silicon channel, gate metal or fixed charge, and the layer was put at the interface by hand. The potentials have no explicit long-range electrostatics. PET-MAD's energies favour large dipoles more than r²SCAN's do, so it probably exaggerates differences between layers. The slab's free faces can set its gap. The melt's height is fixed by an assumed volume for each oxide, which the added thickness mostly repeats.", "note": "This is one small glass. Its step scatters from glass to glass by 0.6 to 1.2 V, depending on the layer, so only the mean of many is a prediction. A state's shares are as the DFT code divides it among the atoms, and another division would give other shares.", "zero_of_the_shifts": "The blank only adds HfO₂ to HfO₂, which should shift nothing, yet its vacuum step lies 0.41 ± 0.05 V from that of the stack with no layer, for an unknown cause. So the zero of these shifts is unsure by about that much, and those from the blank were mostly more negative than the measured ones.", "threshold_shift_of_all_cells_V": {"mean": -0.725, "standard_error": 0.071, "cells": 125, "mean_from_the_stack_with_no_layer": -0.318}, "r2SCAN": {"vacuum_step_hafnia_less_silica_eV": -0.454, "slab_gap_eV": 2.155, "highest_filled_state_shares": {"Si": 0.0, "O": 0.95, "Hf": 0.05, "W": 0.0, "La": 0.0}, "lowest_empty_state_shares": {"Si": 0.02, "O": 0.39, "Hf": 0.01, "W": 0.58, "La": 0.01}, "threshold_shift_V": -2.128, "largest_force_left_eV_per_angstrom": 0.43, "dopants": {"La": {"effective_coordination_number": 5.66, "oxygen_bond_angstrom": 2.438, "share_of_its_oxygens_on_Si": 0.39, "share_of_its_oxygens_on_Hf": 0.52}, "W": {"effective_coordination_number": 4.35, "oxygen_bond_angstrom": 1.825, "share_of_its_oxygens_on_Si": 0.19, "share_of_its_oxygens_on_Hf": 0.48}}, "Si_O_Si_bridges": 40, "oxygens_on_one_Si": 16, "O_O_bonds": 0}, "structure_from_the_learned_potentials": {"cell_angstrom": [10.5, 10.5, 32.0], "elements": "Si O O O O O Si O O O O O Si Si O Si O O O Si O O O Si O Si Si Si O O Si Si O Si Si Si O O O Si Si O Si O O Si O O O O O Si O Si O O O O Si O Si O Si O O O O O O O O O O O O O O O Hf Hf O O O O O Hf Hf Hf Hf O O O O O O O Hf O Hf Hf O Hf O Hf Hf O O O O O Hf O O O O O O Hf O O O Hf O O Hf Hf O Hf O O Hf O Hf Hf O Hf O O O O O O Hf Hf W O O O O O La W O O O O O O La O O O La W O O O W W O O W O La O O La O La O O O O", "tags": "110111110011111110000100100001110110001000001000001010101010001011100111111222121221212111212211212222212221112112122112121111122212212211122211111111111111111111111111111111111111111", "positions_angstrom": [[0.856, 0.026, 12.861], [5.963, 2.433, 14.888], [5.498, 1.942, 7.827], [4.844, 4.349, 11.389], [10.45, 9.2, 12.543], [3.67, 6.724, 10.451], [2.366, 6.457, 9.506], [7.043, 7.27, 16.085], [8.62, 5.064, 6.728], [3.021, 6.167, 8.034], [1.6, 0.185, 14.286], [8.216, 2.578, 11.688], [4.735, 5.942, 11.438], [9.775, 2.431, 11.608], [9.608, 6.772, 15.897], [9.549, 7.886, 12.225], [6.254, 6.55, 11.246], [2.45, 4.68, 5.825], [6.457, 4.384, 8.056], [3.416, 8.642, 6.289], [3.221, 0.674, 7.467], [8.057, 6.1, 9.327], [1.993, 8.897, 7.084], [6.089, 3.212, 7.005], [8.396, 2.434, 18.766], [8.752, 9.887, 7.35], [2.376, 6.126, 6.519], [6.188, 8.374, 7.84], [5.011, 3.895, 6.002], [3.795, 1.364, 9.928], [0.878, 5.262, 11.798], [3.496, 0.672, 11.372], [9.232, 0.253, 6.05], [7.309, 7.247, 10.248], [4.658, 2.929, 15.68], [0.744, 7.982, 7.611], [3.233, 3.182, 7.82], [9.786, 8.64, 7.522], [1.215, 7.598, 9.158], [7.53, 5.58, 7.844], [8.826, 3.444, 6.629], [0.48, 1.343, 7.668], [0.002, 1.269, 6.108], [3.533, 9.895, 5.258], [10.441, 6.573, 11.995], [3.462, 3.5, 6.221], [7.404, 2.807, 6.157], [4.726, 8.61, 7.222], [8.807, 0.345, 8.669], [3.287, 2.171, 5.314], [8.541, 7.495, 13.503], [3.953, 1.818, 8.369], [1.954, 0.23, 11.629], [2.821, 0.724, 5.861], [1.525, 5.304, 10.303], [9.991, 2.781, 5.701], [4.057, 1.572, 12.604], [9.069, 2.975, 8.171], [9.54, 3.687, 15.648], [6.768, 6.92, 7.421], [9.789, 1.638, 8.728], [0.836, 6.633, 6.681], [4.791, 5.79, 14.388], [7.237, 9.408, 7.176], [4.392, 9.777, 11.685], [10.347, 1.873, 10.201], [0.046, 3.842, 11.926], [3.229, 7.18, 5.608], [1.272, 0.677, 5.347], [8.482, 8.073, 11.032], [4.311, 6.349, 12.966], [6.418, 8.37, 9.443], [3.238, 1.9, 23.092], [9.321, 5.448, 23.025], [0.753, 9.025, 22.416], [10.031, 5.442, 26.693], [1.974, 5.448, 26.732], [7.542, 3.7, 24.924], [4.454, 2.285, 19.208], [0.826, 0.193, 26.312], [9.21, 3.778, 20.742], [10.069, 3.692, 24.735], [1.975, 8.942, 26.732], [3.578, 8.228, 20.522], [4.776, 5.454, 26.674], [5.239, 8.407, 16.191], [3.407, 8.947, 25.197], [10.163, 3.622, 22.606], [4.426, 7.222, 22.455], [8.791, 8.876, 23.159], [4.777, 1.954, 26.675], [6.297, 9.784, 17.147], [10.068, 7.194, 24.736], [4.817, 7.199, 24.715], [0.619, 1.633, 21.755], [2.867, 3.055, 20.196], [8.659, 5.45, 25.22], [0.647, 3.993, 15.53], [8.659, 1.95, 25.219], [0.827, 7.195, 26.314], [7.544, 7.202, 24.924], [6.067, 0.202, 26.307], [4.776, 8.951, 26.671], [8.317, 7.348, 19.079], [0.828, 3.694, 26.314], [2.288, 0.194, 24.914], [4.816, 3.697, 24.719], [6.997, 5.936, 18.749], [1.472, 4.13, 22.293], [0.75, 0.071, 17.045], [6.069, 3.701, 26.307], [5.059, 7.459, 18.111], [6.017, 0.942, 19.083], [7.216, 5.452, 26.737], [6.224, 0.035, 22.034], [2.291, 3.697, 24.917], [10.032, 8.95, 26.691], [10.125, 0.162, 22.599], [3.833, 0.281, 20.288], [1.978, 1.943, 26.732], [3.72, 9.389, 17.324], [6.069, 7.202, 26.304], [6.279, 7.5, 22.24], [9.379, 8.592, 17.903], [7.434, 9.005, 21.645], [2.693, 0.292, 16.27], [8.898, 7.57, 20.945], [3.408, 1.947, 25.2], [7.219, 1.953, 26.742], [7.54, 0.203, 24.925], [3.362, 3.632, 22.082], [7.216, 8.953, 26.738], [3.407, 5.449, 25.199], [4.314, 0.403, 22.288], [2.288, 7.197, 24.912], [8.658, 8.953, 25.218], [8.791, 0.038, 21.094], [3.715, 5.441, 23.036], [5.079, 2.393, 21.388], [4.815, 0.2, 24.718], [10.036, 1.944, 26.688], [10.067, 0.19, 24.733], [10.121, 7.32, 22.595], [5.123, 9.599, 18.953], [10.382, 9.065, 16.471], [10.47, 1.426, 12.737], [6.614, 0.499, 13.147], [5.694, 3.936, 19.366], [3.839, 5.095, 17.836], [4.336, 10.143, 14.98], [1.906, 2.968, 13.726], [5.138, 5.657, 18.954], [5.889, 8.485, 13.922], [5.149, 2.766, 17.196], [1.123, 6.716, 21.264], [6.816, 8.711, 19.701], [3.713, 9.04, 23.014], [9.668, 5.82, 18.971], [7.273, 1.468, 16.846], [1.33, 8.145, 15.903], [4.106, 4.325, 14.88], [8.866, 1.994, 23.076], [6.263, 3.048, 12.646], [8.162, 6.441, 14.928], [1.908, 5.1, 13.009], [9.295, 9.604, 15.256], [1.024, 9.343, 19.66], [1.867, 7.86, 20.089], [9.459, 3.992, 18.878], [9.063, 2.185, 15.509], [2.998, 1.358, 17.96], [5.218, 10.006, 13.35], [4.127, 6.785, 15.492], [7.386, 1.998, 21.012], [1.88, 6.957, 18.575], [0.571, 3.416, 18.577], [1.31, 1.266, 19.596], [8.759, 4.694, 14.546], [2.018, 5.895, 16.483], [8.901, 4.265, 17.05], [3.275, 2.086, 15.455], [4.466, 5.944, 20.578], [6.389, 5.514, 14.323]]}, "structure_after_r2SCAN": {"cell_angstrom": [10.5, 10.5, 32.0], "elements": "Si O O O O O Si O O O O O Si Si O Si O O O Si O O O Si O Si Si Si O O Si Si O Si Si Si O O O Si Si O Si O O Si O O O O O Si O Si O O O O Si O Si O Si O O O O O O O O O O O O O O O Hf Hf O O O O O Hf Hf Hf Hf O O O O O O O Hf O Hf Hf O Hf O Hf Hf O O O O O Hf O O O O O O Hf O O O Hf O O Hf Hf O Hf O O Hf O Hf Hf O Hf O O O O O O Hf Hf W O O O O O La W O O O O O O La O O O La W O O O W W O O W O La O O La O La O O O O", "tags": "110111110011111110000100100001110110001000001000001010101010001011100111111222121221212111212211212222212221112112122112121111122212212211122211111111111111111111111111111111111111111", "positions_angstrom": [[0.774, 0.183, 12.779], [5.87, 2.717, 14.749], [5.498, 1.942, 7.827], [4.715, 4.459, 11.318], [10.415, 9.324, 12.483], [3.663, 6.853, 10.437], [2.377, 6.515, 9.499], [7.253, 7.704, 16.236], [8.62, 5.064, 6.728], [3.021, 6.167, 8.034], [1.559, 0.436, 14.16], [8.171, 2.759, 11.541], [4.715, 6.05, 11.416], [9.727, 2.572, 11.537], [9.84, 7.442, 15.77], [9.511, 7.994, 12.228], [6.271, 6.543, 11.201], [2.45, 4.68, 5.825], [6.457, 4.384, 8.056], [3.416, 8.642, 6.289], [3.221, 0.674, 7.467], [8.075, 6.115, 9.313], [1.993, 8.897, 7.084], [6.089, 3.212, 7.005], [8.068, 3.354, 18.446], [8.752, 9.887, 7.35], [2.376, 6.126, 6.519], [6.188, 8.374, 7.84], [5.011, 3.895, 6.002], [3.795, 1.394, 9.916], [0.85, 5.388, 11.766], [3.42, 0.73, 11.355], [9.232, 0.253, 6.05], [7.325, 7.267, 10.232], [4.552, 3.215, 15.532], [0.744, 7.982, 7.611], [3.233, 3.182, 7.82], [9.786, 8.64, 7.522], [1.221, 7.64, 9.15], [7.53, 5.58, 7.844], [8.826, 3.444, 6.629], [0.48, 1.343, 7.668], [0.002, 1.269, 6.108], [3.533, 9.895, 5.258], [10.436, 6.709, 11.966], [3.462, 3.5, 6.221], [7.404, 2.807, 6.157], [4.726, 8.61, 7.222], [8.807, 0.345, 8.669], [3.287, 2.171, 5.314], [8.524, 7.675, 13.523], [3.953, 1.818, 8.369], [1.86, 0.347, 11.532], [2.821, 0.724, 5.861], [1.529, 5.375, 10.286], [9.991, 2.781, 5.701], [3.987, 1.651, 12.553], [9.069, 2.975, 8.171], [9.53, 4.222, 15.542], [6.768, 6.92, 7.421], [9.789, 1.638, 8.728], [0.836, 6.633, 6.681], [4.845, 6.084, 14.423], [7.237, 9.408, 7.176], [4.306, 9.836, 11.671], [10.345, 1.935, 10.182], [0.02, 3.965, 11.862], [3.229, 7.18, 5.608], [1.272, 0.677, 5.347], [8.464, 8.129, 11.007], [4.405, 6.514, 12.942], [6.414, 8.382, 9.436], [3.055, 2.774, 22.844], [9.203, 6.325, 22.756], [0.557, 9.942, 22.241], [9.855, 6.31, 26.443], [1.798, 6.315, 26.482], [7.366, 4.567, 24.674], [4.269, 2.769, 19.028], [0.65, 1.06, 26.062], [8.958, 4.654, 20.517], [9.892, 4.559, 24.485], [1.799, 9.809, 26.482], [3.721, 8.808, 20.197], [4.6, 6.321, 26.424], [5.348, 8.712, 16.17], [3.23, 9.814, 24.947], [9.98, 4.505, 22.356], [4.296, 8.017, 22.286], [8.614, 9.709, 22.908], [4.601, 2.821, 26.425], [6.194, 10.277, 17.0], [9.892, 8.061, 24.486], [4.641, 8.066, 24.465], [0.393, 2.441, 21.393], [2.678, 3.659, 19.883], [8.483, 6.317, 24.97], [0.653, 4.434, 15.537], [8.483, 2.817, 24.969], [0.65, 8.062, 26.064], [7.368, 8.069, 24.674], [5.891, 1.069, 26.057], [4.6, 9.818, 26.421], [8.087, 8.02, 18.848], [0.652, 4.561, 26.064], [2.112, 1.061, 24.664], [4.64, 4.564, 24.469], [7.108, 6.247, 18.868], [1.292, 4.926, 21.921], [0.594, 0.632, 16.828], [5.893, 4.568, 26.057], [5.263, 7.794, 18.014], [5.916, 1.494, 18.944], [7.04, 6.319, 26.487], [6.104, 0.798, 21.883], [2.115, 4.564, 24.667], [9.855, 9.817, 26.441], [9.909, 1.04, 22.344], [3.729, 0.92, 20.176], [1.802, 2.81, 26.482], [3.706, 9.645, 17.273], [5.893, 8.069, 26.054], [6.143, 8.245, 21.986], [9.178, 9.304, 17.685], [7.283, 9.784, 21.404], [2.593, 0.459, 16.177], [8.814, 8.377, 20.656], [3.232, 2.814, 24.95], [7.043, 2.82, 26.492], [7.364, 1.07, 24.675], [3.186, 4.471, 21.742], [7.04, 9.82, 26.488], [3.231, 6.316, 24.949], [4.192, 1.23, 22.156], [2.112, 8.064, 24.662], [8.482, 9.82, 24.968], [8.608, 0.843, 20.796], [3.478, 6.269, 22.816], [4.883, 3.094, 21.181], [4.639, 1.067, 24.468], [9.86, 2.811, 26.438], [9.891, 1.057, 24.483], [10.013, 8.221, 22.34], [4.949, 10.19, 18.85], [10.288, 9.56, 16.274], [10.36, 1.566, 12.688], [6.55, 0.69, 13.03], [5.654, 4.332, 19.181], [3.857, 5.564, 17.686], [4.276, 10.366, 14.879], [1.714, 3.133, 13.761], [5.126, 6.042, 18.841], [5.943, 8.714, 13.952], [5.012, 3.16, 17.053], [1.16, 7.633, 21.128], [6.666, 9.374, 19.514], [3.549, 9.834, 22.758], [9.615, 6.663, 18.622], [7.164, 1.92, 16.752], [1.474, 8.847, 15.93], [4.075, 4.65, 14.838], [8.699, 2.862, 22.815], [6.156, 3.114, 12.454], [8.299, 6.724, 15.083], [1.887, 5.234, 12.966], [9.298, 10.084, 14.975], [1.151, 9.922, 19.323], [1.97, 8.45, 19.774], [9.108, 4.889, 18.69], [9.049, 2.724, 15.57], [2.924, 1.632, 17.821], [5.18, 10.164, 13.3], [4.121, 7.164, 15.41], [7.183, 2.785, 20.756], [1.878, 7.351, 18.406], [0.163, 4.15, 18.369], [1.048, 1.977, 19.268], [8.977, 5.136, 14.253], [1.958, 6.417, 16.292], [8.707, 5.192, 16.64], [3.215, 2.303, 15.319], [4.287, 6.276, 20.412], [6.449, 5.905, 14.57]]}, "run_times": ["melt and quench of 2 cells with the learned potential PET-MAD, 64 runs (183 atoms): 2,870 to 6,989 s each on 4 vCPUs (AMD EPYC, Intel Xeon).", "r²SCAN relaxation, 127 runs (183 atoms): 169 to 1,057 s each on 16 vCPUs (AMD EPYC, Intel Xeon).", "HSE06 single point, 3 runs (183 atoms): 567 to 1,254 s each on 16 vCPUs (AMD EPYC, Intel Xeon)."]}